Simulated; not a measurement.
{"formula": "Sr2MgF6", "space_group": "I4/mmm", "property": "elastic stiffness", "method": {"name": "r²SCAN, from the stresses under strains of about 1% with the atoms relaxed, at 0 K", "program": "dft", "known_error": "In our tests of r²SCAN on semiconductors and insulators without moments, the bulk modulus was typically 6% from the measured one (167 crystals), and the shear modulus 4%, mostly too high (57)."}, "notes": ["The constants are the independent ones, in Voigt's notation, with x along a and y in the plane of a and b.", "The first three moduli are a polycrystal's, as Hill's means of Reuss's and Voigt's bounds, and they give the sound speeds and the Debye temperature. The hydrostatic bulk modulus is a single crystal's, in the limit of zero pressure. The minimum conductivity is Cahill's estimate of what vibrations alone would carry in the same solid fully disordered, at high temperature, and isn't the crystal's.", "An elastically stable crystal can still have unstable vibrations.", "The remaining notes are on the crystal's structure and ground state.", "The gap of a halide in r²SCAN is typically 25 to 35% too narrow, by our tests."], "values": {"bulk_modulus_GPa": 72.1, "shear_modulus_GPa": 34.4, "young_modulus_GPa": 89.0, "poisson_ratio": 0.29, "elastically_stable": true, "elastic_constants_GPa": {"C11": 162, "C12": 25.2, "C13": 48.4, "C33": 92.7, "C44": 27.2, "C66": 30.5}, "density_g_per_cm3": 4.36, "hydrostatic_bulk_modulus_GPa": 70.8, "bulk_modulus_bounds_GPa": [70.8, 73.5], "shear_modulus_bounds_GPa": [32.1, 36.7], "universal_anisotropy_index": 0.76, "bulk_over_shear_modulus": 2.1, "young_moduli_along_x_y_z_GPa": [137, 137, 67.7], "linear_compressibilities_along_x_y_z_per_TPa": [3.49, 3.49, 7.14], "longitudinal_sound_speed_km_per_s": 5.2, "transverse_sound_speed_km_per_s": 2.81, "mean_sound_speed_km_per_s": 3.13, "debye_temperature_K": 394, "minimum_lattice_thermal_conductivity_W_per_m_K": 1.1}, "structure": {"cell": {"a": 3.896, "c": 15.734}, "sites": [["Sr", "4e", 0, 0, 0.3433], ["Mg", "2a", 0, 0, 0], ["F", "4c", 0, 0.5, 0], ["F", "4d", 0, 0.5, 0.25], ["F", "4e", 0, 0, 0.1225]], "relaxed_in": "r²SCAN", "starting_structure": "a calculated one from the Alexandria database"}, "ground_state": {"method": "r²SCAN", "program": "dft", "energy_above_hull_meV_per_atom": 66, "magnetic_order": "none"}, "run_times": {"this_property": ["r²SCAN relaxation in a fixed cell for the elastic constants, 2 runs (9 atoms, 144 k-points, 4 steps): 7 to 8 s each on 16 vCPUs.", "r²SCAN relaxation in a fixed cell for the elastic constants, 3 runs (9 atoms, 144 k-points): from 7 s (1 step) to 13 s (4 steps) on 4 vCPUs (AMD EPYC), summing to 31 s.", "Together these used 6.1 vCPU-minutes."]}}